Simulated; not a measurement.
{"formula": "LiNbO3", "space_group": "R-3", "property": "vacancy", "of": {"defect": "O vacancy", "charge": 0}, "method": {"name": "r²SCAN supercell, relaxed in a fixed cell", "program": "dft", "known_error": "In 25 pure metals the vacancy's energy was 0.3 eV from the measured one on average and up to 1.1 eV off, and O's in twelve oxides 0.8 eV and up to 1.9; no alloy or metallic compound was checked, and of magnetic compounds only two oxides, whose O vacancies were 0.3 and 0.9 eV too high."}, "notes": ["It is in a supercell of 80 atoms that repeats every 10.4 Å.", "In the compound the chemical potential of O is at most its element's, and wherever it is lower, the vacancy costs less by as much.", "Only the neutral defect was calculated, though in a crystal with a gap a charged one may cost less.", "The remaining notes are on the crystal's structure and ground state.", "A real form can lie above another if it is made at high pressure or temperature. DFT can also misrank two forms, as r²SCAN puts rutile above anatase, and hcp Co above bcc.", "In a wide-gap oxide of Ti, V, Nb, Ta, Mo or W, the gap in r²SCAN is typically 0 to 15% below the measured edge of absorption, by our tests."], "structure": {"cell": {"a": 5.209, "c": 14.218}, "sites": [["Li", "6c", 0, 0, 0.1432], ["Nb", "6c", 0, 0, 0.3562], ["O", "18f", 0.0289, 0.3173, 0.2556]], "relaxed_in": "r²SCAN", "starting_structure": "a measured one from the Crystallography Open Database"}, "values": {"formation_energy_with_its_atom_put_in_its_element_eV": 5.82, "the_same_with_no_atom_moved_eV": 6.24, "element_as": "O₂ molecules", "change_of_net_moment_muB": 0.0}, "ground_state": {"method": "r²SCAN", "program": "dft", "energy_above_hull_meV_per_atom": 31, "magnetic_order": "none"}, "notes_on_the_results": {"notes": ["Relaxing moves the nearest atoms: 2 Nb by between 0.02 Å inwards and 0.10 Å outwards; 2 Li by 0.12 to 0.33 Å outwards.", "The crystal's gap in r²SCAN is 4.42 eV, and the vacancy leaves 2.0 electrons in it, about 3.0 eV above the valence band.", "A learned potential (PET-OMat) gave DFT its first guess, and found no other low minimum by pushing the atoms around this vacancy. DFT also started from the undistorted crystal, and that gave the form that counts. Also relaxed: the same site from its first guess, 0.29 eV higher (its largest move is Nb's 0.51 Å, its shortest new contact is Nb–Nb at 2.57 Å and its highest filled level lies about 3.2 eV above the valence band).", "The remaining notes are on the crystal's structure and ground state.", "The crystal lies 31 meV per atom above another structure of this formula, a measured one (COD 2101175) in space group R3c."]}, "run_times": {"this_property": ["The learned potential PET-OMat, relaxations of a supercell with a vacancy (79 atoms, 1 defect position): 2.6 min on 16 vCPUs (AMD EPYC).", "r²SCAN relaxation in a fixed cell, 3 runs (9 k-points): from 39 s (80 atoms, 6 steps) to 79 s (79 atoms, 14 steps) on 16 vCPUs (AMD EPYC), summing to 2.8 min.", "r²SCAN single point, 6 runs (79 atoms): from 21 s (9 k-points) to 55 s (9 k-points, spin-polarised) on 16 vCPUs, summing to 4.2 min.", "r²SCAN single point, 2 runs (10 atoms): 6 s (72 k-points) and 7 s (200 k-points) on 4 vCPUs (AMD EPYC).", "Together these used 2.6 vCPU-hours.", "Its runs, timed or not, include those on the perfect crystal, but not any shared ones behind its element's energy."]}}